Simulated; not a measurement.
{"what": "The least recoil energy that knocks SiF₂ off a surface, as in sputtering and in the ion step of plasma atomic layer etching", "surface": "bare β-Si₃N₄(10-10), then modified (added HF: 9 in the cell, or 6.8 per nm²)", "kick": "It's given to the group SiF₂, led by its Si, along the outward normal. All its atoms get the same velocity, whereas a real collision usually hits one. Of a recoil of the Si alone, only 43% would be the motion of the group as a whole, so its threshold could be quite different.", "series": "Other records change the material, its ending, the modifier, its coverage, the kicked atoms or the angle.", "method": "Born–Oppenheimer molecular dynamics in plane-wave PAW DFT, with r²SCAN in VASP, a cutoff of 400 eV and no dipole correction. It has Γ alone, Gaussian smearing of 0.08 eV, whose free energy it follows, and the PAW files F, H, N and Si.", "search": "The kicked atoms are given one common velocity, and the rest start still, at 0 K. Velocity Verlet moves them on VASP's forces, with no thermostat and a time step that keeps each move under about 0.1 Å. As bonds stretch, the electrons are solved again from spin-polarised starts, and a lower state is taken. A trial near the threshold then goes back to about where that state became the lower. The energy that it still gains is added to the outward motion of the kicked atoms and their ligands. A trial ends once the leading atom has turned back, or has come clear, with whatever it carries, by 2.5 Å more than the covalent radii's sum and at least 4 Å, or by 0.8 Å less once it's over the whole slab and pulled by under 0.2 eV/Å. One that does neither in 1.6 ps or 700 steps, or that nears the slab's next image, counts as not leaving. One that is clear counts as leaving if it has energy to spare. That is its kinetic energy along the normal, less the binding that remains and the numerical drift of the total energy, of which a hot molecule, or one with atoms that weren't kicked, is charged only its rise's share. The binding comes from the slab and the fragment calculated apart, each neutral and as it stands. Kicks are tried until one that takes it off and one that doesn't lie within 6%. That assumes that a stronger kick never does less, which can fail where the atom runs into others or can take them with it. Where that seemed likely, a weaker kick was tried too.", "limits": "This is one site and one direction, and counts only the first flight. What leaves is taken to be neutral, and the electrons stay in their lowest state that was found. Their total spin is free to change, which a real flight may be too quick for, and would then cost more. There are no vibrations, which would spread the threshold, and no spin–orbit coupling, which would lower it for a heavy open-shell atom. It isn't the ion energy at which sputtering begins, since an ion passes on only part of its energy, and that has to be turned outwards.", "check_against_measurements": "Three thresholds in r²SCAN were checked against electron-beam damage. A threshold's largest part is the energy to free an atom, which was checked by 24 elements' cohesive energies, without zero-point or spin–orbit terms. In r²SCAN those are a mean of 0.36 eV (6%) off, and the differences between elements 0.51 eV (25%), of which 94% have the right sign. The three thresholds meet the marks that were set beforehand, and those differences miss theirs, of 20%. Neither check has a surface of this sort, so it's unchecked.", "slab": "F₉H₂₁N₄₈Si₃₆, over 132 Å². The slab was cut from the bulk crystal, with six planes of Si. Its lowest layers are held at the bulk's places, and their cut bonds are capped with H. Its top was annealed with the learned potential PET-MAD-S 1.6, and r²SCAN+rVV10 then chose among several forms. Of the surface before its modification: This is the cleaved face, on which half of the threefold Si atoms have sunk towards a fourth N. It has states in the gap. The modified layer is the lowest, in r²SCAN+rVV10 in our DFT code, of those that learned potentials proposed after 20,676 trial structures. A plasma leaves a layer that is less ordered, and often thicker. Its lattice is r²SCAN+rVV10's, from our DFT code. Its free atoms were relaxed in r²SCAN in VASP, to a largest force of 0.03 eV/Å.", "threshold_in_r²SCAN": {"eV": 13.2, "between_eV": [13.18, 13.9], "found": "where the spare energy vanishes, by interpolation", "the_Si_leaves_just_above_it_as": "SiF₂", "ratio_to_the_frozen_removal_energy": 1.62}, "the_kicked_atoms": {"about": "In r²SCAN, before the kick. Bonds are judged by distance, up to 1.25 times the covalent radii's sum, but none is counted between a compound's cations, and only one for an H on a non-metal. Bader's charges scatter by about 0.1 e between like atoms.", "kicked_mass_Da": 66.1, "depth_of_the_Si_under_the_highest_atom_Å": 2.26, "bonds_to_the_rest_Å": {"Si–N": [1.73, 1.73]}, "bonds_within_the_group_Å": {"Si–F": [1.58, 1.61]}, "Bader_charges_e": {"the_kicked_Si": 3.16, "the_whole_group": 1.47, "mean_of_the_atoms_that_hold_it": {"N": -2.29}}, "the_slab's_gap_on_these_k_points_eV": 4.91}, "frozen_removal_energy": {"about": "The energy to take the kicked atoms far away with every atom frozen, theirs and the slab's, as single points on the r²SCAN structure. The slab and the free atoms are each neutral, and each the lowest that a few starting spins led to. The other methods start from r²SCAN's electronic states, and only rVV10 has long-range dispersion. Nothing relaxes, so it's more than a desorption energy.", "eV": {"r²SCAN": 8.16, "r²SCAN+rVV10": 8.44, "PBEsol": 8.22, "RPBE": 6.95, "HSE06": 8.08}, "the_methods": "agree that it costs energy", "spread_eV": 1.49, "spread_%_of_r²SCAN's": 18.2, "moments_in_r²SCAN_μB": {"free SiF₂": 0, "the slab that is left": 2.0}}, "trials_in_r²SCAN": [{"kick_eV": 11.73, "outcome": "the Si turned back", "after_fs": 69, "steps_calculated": 46, "highest_rise_of_the_group's_centre_Å": 1.71, "drift_of_the_total_energy_%_of_the_kick": 0.7}, {"kick_eV": 13.18, "outcome": "SiF₂ comes clear, but would fall back", "after_fs": 240, "steps_calculated": 164, "highest_rise_of_the_group's_centre_Å": 3.16, "kinetic_energy_along_the_normal_eV": 0.11, "binding_that_remains_eV": 0.09, "spare_eV": -0.03, "gained_by_changes_of_spin_state_eV": 0.02, "drift_of_the_total_energy_%_of_the_kick": 1.8}, {"kick_eV": 13.9, "outcome": "SiF₂ leaves", "after_fs": 127, "steps_calculated": 89, "highest_rise_of_the_group's_centre_Å": 3.23, "kinetic_energy_along_the_normal_eV": 0.84, "binding_that_remains_eV": 0.04, "spare_eV": 0.77, "gained_by_changes_of_spin_state_eV": 0.02, "drift_of_the_total_energy_%_of_the_kick": 0.4}, {"kick_eV": 14.66, "outcome": "SiF₂ leaves", "after_fs": 95, "steps_calculated": 67, "highest_rise_of_the_group's_centre_Å": 3.16, "kinetic_energy_along_the_normal_eV": 1.78, "binding_that_remains_eV": 0.04, "spare_eV": 1.71, "gained_by_changes_of_spin_state_eV": 0.03, "drift_of_the_total_energy_%_of_the_kick": 0.4}], "the_slowest_flight_that_left": {"about": "In r²SCAN, after the kick of 13.9 eV. The rise, the kinetic energy and the pull are along the normal, for the centre of mass of the kicked atoms with any ligands that hung on them, less any that have broken away. Their moment is that within the PAW spheres, which hold only part of it.", "columns": ["fs", "rise_Å", "kinetic_energy_eV", "the_cell's_potential_energy_eV", "pull_back_eV_per_Å", "moment_μB"], "rows": [[8.44, 0.52, 11.66, 2.03, 6.98, 0.0], [17.39, 1.0, 8.0, 4.93, 7.98, 0.0], [30.89, 1.55, 3.71, 8.84, 7.5, 0.0], [50.39, 2.02, 1.15, 10.82, 2.33, 0.34], [80.39, 2.5, 0.85, 10.75, 0.03, 0.0], [113.39, 3.02, 0.84, 10.07, 0.03, 0.0]], "hardest_pull_eV_per_Å": 7.98, "at_a_rise_of_Å": 1.0, "as_SiF₂_comes_clear": {"angle_from_the_normal_deg": 11, "kinetic_energy_of_its_sideways_motion_eV": 0.03, "kinetic_energy_of_its_rotation_and_vibration_eV": 0.6, "kinetic_energy_of_the_slab_eV": 2.66, "largest_move_of_an_atom_of_the_slab_Å": 0.45}}, "tests_of_the_method": {"The frozen removal energy in r²SCAN on a shifted 2×2 mesh": {"eV": 8.17, "difference_eV": 0.01, "difference_%": 0.1}}, "structure": {"about": "In Å, with atoms counted from 0.", "cell": [[11.558, 0.0, 0.0], [-1.572, 11.451, 0.0], [0.0, 0.0, 23.8]], "symbols": ["Si", "Si", "Si", "Si", "Si", "Si", "N", "N", "N", "N", "N", "N", "N", "N", "N", "N", "N", "N", "N", "N", "N", "N", "N", "N", "Si", "Si", "Si", "Si", "Si", "Si", "Si", "Si", "Si", "Si", "Si", "Si", "H", "H", "H", "H", "H", "H", "H", "H", "H", "H", "H", "H", "N", "N", "N", "N", "N", "N", "Si", "Si", "Si", "Si", "Si", "Si", "N", "N", "N", "N", "N", "N", "N", "N", "N", "Si", "Si", "Si", "N", "N", "N", "N", "N", "N", "Si", "Si", "Si", "Si", "Si", "Si", "N", "N", "N", "N", "N", "N", "N", "N", "N", "Si", "Si", "Si", "H", "F", "F", "F", "H", "H", "H", "F", "H", "H", "H", "F", "F", "H", "F", "F", "H", "F"], "positions": [[8.683, 2.225, 3.477], [10.872, 0.317, 3.477], [6.495, 4.134, 3.477], [-0.071, 9.859, 3.477], [2.118, 7.951, 3.477], [4.306, 6.042, 3.477], [5.232, 0.477, 3.956], [5.848, 10.02, 3.956], [3.044, 2.386, 3.956], [8.037, 8.111, 3.956], [10.225, 6.203, 3.956], [0.855, 4.294, 3.956], [7.058, 2.571, 3.975], [9.247, 0.663, 3.975], [4.87, 4.48, 3.975], [9.863, 10.205, 3.975], [0.493, 8.297, 3.975], [2.681, 6.388, 3.975], [3.159, 9.145, 4.179], [5.348, 7.237, 4.179], [0.971, 11.054, 4.179], [7.536, 5.328, 4.179], [9.725, 3.42, 4.179], [0.355, 1.511, 4.179], [2.614, 10.729, 4.629], [4.802, 8.82, 4.629], [1.998, 1.186, 4.629], [6.991, 6.912, 4.629], [9.18, 5.004, 4.629], [-0.19, 3.095, 4.629], [6.138, 1.516, 4.997], [6.754, 11.059, 4.997], [3.95, 3.425, 4.997], [8.943, 9.15, 4.997], [-0.427, 7.242, 4.997], [1.761, 5.333, 4.997], [4.838, 0.961, 3.159], [5.454, 10.504, 3.159], [2.649, 2.87, 3.159], [7.642, 8.595, 3.159], [9.831, 6.686, 3.159], [0.461, 4.778, 3.159], [8.768, 2.326, 2.0], [10.956, 0.417, 2.0], [6.58, 4.234, 2.0], [0.014, 9.96, 2.0], [2.203, 8.051, 2.0], [4.391, 6.142, 2.0], [7.265, 0.597, 5.944], [7.825, 10.1, 5.936], [5.084, 2.517, 5.946], [2.728, 10.833, 6.373], [4.904, 8.917, 6.368], [2.154, 1.338, 6.37], [3.879, 9.949, 7.338], [6.011, 7.976, 7.287], [3.279, 0.424, 7.325], [7.475, 0.744, 7.659], [8.6, 10.861, 7.259], [5.25, 2.665, 7.667], [6.905, 2.327, 8.125], [9.175, 0.545, 8.06], [4.692, 4.251, 8.127], [2.951, 8.943, 8.424], [5.129, 6.988, 8.388], [0.826, 10.919, 8.512], [4.911, 10.949, 8.284], [9.566, 5.744, 11.085], [4.239, 1.454, 8.289], [1.295, 9.293, 8.841], [3.505, 7.361, 8.831], [-0.276, 11.804, 9.51], [0.694, 6.328, 5.945], [1.321, 15.882, 5.941], [-1.497, 8.25, 5.96], [-3.855, 16.532, 6.361], [-1.658, 14.64, 6.38], [-4.451, 7.014, 6.371], [-2.686, 15.678, 7.332], [-0.482, 13.786, 7.337], [-3.32, 6.095, 7.325], [0.839, 6.5, 7.67], [1.477, 16.047, 7.659], [-1.397, 8.336, 7.695], [0.281, 8.089, 8.133], [2.489, 6.182, 8.117], [-2.062, 9.824, 8.257], [-3.565, 14.701, 8.488], [-1.301, 12.886, 8.64], [-5.8, 16.532, 8.403], [-1.768, 16.752, 8.29], [0.455, 14.853, 8.279], [-2.41, 7.121, 8.325], [-5.224, 14.977, 8.839], [-2.98, 13.144, 8.926], [-7.424, 16.882, 8.834], [-2.554, 9.636, 9.13], [6.835, 8.921, 8.289], [-3.233, 12.917, 10.484], [3.394, 7.204, 10.415], [-2.072, 16.828, 9.258], [4.104, 1.403, 9.292], [9.329, 6.752, 9.265], [1.166, 9.121, 10.427], [0.3, 14.822, 9.28], [8.576, 5.877, 11.293], [10.082, 6.29, 11.773], [0.626, 12.711, 10.483], [-1.078, 10.911, 10.54], [9.744, 4.763, 11.295], [-5.388, 14.832, 10.427], [-7.531, 16.764, 10.423], [4.805, 10.872, 9.29], [9.742, 11.635, 6.432]], "held_atoms": [0, 1, 2, 3, 4, 5, 6, 7, 8, 9, 10, 11, 12, 13, 14, 15, 16, 17, 18, 19, 20, 21, 22, 23, 24, 25, 26, 27, 28, 29, 30, 31, 32, 33, 34, 35, 36, 37, 38, 39, 40, 41, 42, 43, 44, 45, 46, 47], "kicked_atoms": [71, 107, 108], "direction_of_the_kick": [0, 0, 1], "moves_of_over_0.2_Å_by_the_end_of_the_trial_at_13.9_eV": {"N 65": [0.22, -0.28, -0.28], "Si 71": [0.16, 0.44, 3.2], "N 88": [-0.19, 0.12, -0.23], "H 96": [0.17, -0.01, 0.14], "F 98": [-0.27, 0.16, -0.1], "F 99": [0.13, -0.32, 0.08], "H 101": [0.17, -0.24, -0.13], "F 103": [0.15, -0.34, -0.1], "F 107": [-0.09, 0.2, 3.58], "F 108": [0.0, 0.29, 2.93], "F 110": [-0.32, 0.1, 0.06], "F 113": [-0.12, 0.14, 0.22]}}, "run_times": ["r²SCAN relaxation in VASP (114 atoms): 551 s on 32 vCPUs (AMD EPYC).", "single point in VASP (r²SCAN), 7 runs (111 to 114 atoms): 62 to 765 s each on 32 vCPUs (AMD EPYC, Intel Xeon).", "single points of a free atom or molecule in VASP, in several spin states (r²SCAN), 4 runs (3 atoms): 36 to 77 s each on 16 vCPUs (AMD EPYC, Intel Xeon).", "a leg of a r²SCAN trajectory in VASP, 6 runs (114 atoms): 2,023 to 4,636 s each on 32 vCPUs (AMD EPYC, Intel Xeon).", "single points in VASP (r²SCAN, r²SCAN+rVV10, PBEsol, RPBE), 2 runs (111 to 114 atoms): 120 to 1,156 s each on 32 vCPUs (AMD EPYC).", "single points of a free atom or molecule in VASP, in several spin states (r²SCAN, r²SCAN+rVV10, PBEsol, RPBE) (3 atoms): 68 s on 16 vCPUs (Intel Xeon).", "r²SCAN single point in VASP, with Bader's charges by critic2 (114 atoms): 101 s on 32 vCPUs (AMD EPYC).", "single points in VASP (r²SCAN, HSE06), 2 runs (111 to 114 atoms): 318 to 663 s each on 32 vCPUs (AMD EPYC, Intel Xeon).", "single points of a free atom or molecule in VASP, in several spin states (r²SCAN, HSE06) (3 atoms): 73 s on 16 vCPUs (Intel Xeon)."]}